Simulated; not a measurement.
{"formula": "La2IrPdGe4", "space_group": "Amm2", "property": "Mössbauer parameters", "of": {"nucleus": "193Ir"}, "method": {"name": "r²SCAN", "program": "dft", "known_error": "These runs use's own PAW data, which differ from the ground state's."}, "notes": ["Spin–orbit coupling is left out, which can move the gradients at and beside Ir. In our tests it moved some heavy elements' by next to nothing, and Bi's in Bi₂Se₃ by over half.", "The line was fitted to shifts from −2.26 to +0.26 mm/s, so one outside that range may be further off."], "values": {"sites": {"Ir": {"isomer_shift_mm_per_s": 0.28, "quadrupole_splitting_mm_per_s": 0.7, "Vzz_1e21_V_per_m2": 4.23, "asymmetry": 0.69, "Vzz_axis": "along b"}}}, "structure": {"cell": {"a": 4.412, "b": 4.406, "c": 17.276}, "sites": [["La", "2a", 0, 0, 0], ["La", "2b", 0.5, 0, 0.2179], ["Ir", "2a", 0, 0, 0.7905], ["Pd", "2b", 0.5, 0, 0.431], ["Ge", "2a", 0, 0, 0.3594], ["Ge", "2a", 0, 0, 0.6505], ["Ge", "2b", 0.5, 0, 0.5739], ["Ge", "2b", 0.5, 0, 0.858]], "relaxed_in": "r²SCAN", "starting_structure": "a calculated one from the Open Quantum Materials Database"}, "ground_state": {"method": "r²SCAN", "program": "dft", "energy_above_hull_meV_per_atom": 2, "magnetic_order": "none"}, "notes_on_the_results": {"notes": ["The parameters are for atoms at rest. Velocities are for the γ ray of 73 keV. The splitting has the sign of eQVzz, for the ground level's tabulated quadrupole moment Q of +751 mb (Stone, IAEA, INDC(NDS)-0833, 2021).", "By Löwdin's projections in the DFT code, Ir's d orbitals hold 8.08 electrons, and dxy + dx²−y² − (dxz + dyz)/2 − dz² is +0.04, with z along the axis of Vzz. These counts move charge from anions to cations, so they compare only between sites with like neighbours, and to about 0.03 electron. A positive imbalance makes Vzz more positive, but uneven p orbitals, which aren't counted, often outweigh it.", "The isomer shift is against Ir metal, from the density at the nucleus by a straight line that is fitted to the measured shifts of 7 sites. So few sites make the known error itself unsure, and five of them are complex ions, which we calculated in salts of our own choice."]}, "run_times": {"this_property": ["r²SCAN single point with electric field gradients (8 atoms, 2,560 k-points): 4.7 min on 4 vCPUs (Intel Xeon).", "r²SCAN single point with electric field gradients on a coarser k-mesh as a check (8 atoms, 1,188 k-points): 75 s on 4 vCPUs (Intel Xeon).", "r²SCAN single point (8 atoms, 540 k-points): 70 s on 4 vCPUs (AMD EPYC).", "Together these used 28 vCPU-minutes."]}}